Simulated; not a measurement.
{"series": "XPS shifts: oxygen vacancies in amorphous In–Ga–Zn oxides with In:Ga = 3:1", "what_changes": "Zn's share of the cations, and the rate of cooling where the members' names differ in it", "about": "These values are gathered from the members' own records, and the series may have further members that aren't given here. A pair of members is compared in the methods that have both. The methods disagree on it if two put it in opposite orders, each by more than any stated margin, and it's otherwise too close to tell if one is within that margin. Signs are counted likewise. A percentage is null where the mean size is within the margin. Agreement between methods doesn't show that they're right.", "quantities": [{"quantity": "the mean over a film of the Ga 2p shift of a metal with a share of the trapped electrons at charge 0, with the hole, in eV", "methods_and_checks": ["Plane-wave PAW DFT in VASP 6.6.1, with the potentials In_d, Ga_d_GW, Zn, O and H, at 450 eV, in a periodic amorphous cell of about 72 metal atoms, made self-consistent at the one k-point (¼, ¼, ¼). Each run begins with a rough one in PBEsol, which in a charged cell gives a BRMIX warning, as it starts from neutral atoms. Every run is a single point at a structure that r²SCAN relaxed in our DFT code, in a cell that a learned potential had quenched. A defect's structure is a minimum from a search about one site. It needn't be the lowest there, nor its charge the stable one. The cell has one defect for about 100 O, and a uniform background cancels any charge. Its O are matched to the perfect film's by the least movement, which also names any vacant site, and a distance from the defect is from the nearest of that site and its H. r²SCAN and LAK are meta-GGAs, and HSE06 is a screened hybrid. A shift is a core electron's binding energy, as XPS sees it, less its element's mean in the perfect cell. An initial-state shift has no hole, and is that of the depth of r²SCAN's 1s level, for the metals too. A shift with the hole comes from the cost in total energy of taking an electron from one atom's O 1s, In 3d, Ga 2p or Zn 2p shell and out of the cell, while the valence electrons relax, without spin, and the atoms and the other core electrons are held. That cost less the 1s level's depth is set against its mean over eight O, or two atoms of that metal, drawn at random from the perfect cell, and the difference is added to the initial-state shift. A defect's cell is aligned with the perfect one on the levels of the half of the atoms that lie furthest from the defect. The atoms described are any hydroxyl's O, the nearest metal to any H on metal and, where electrons are trapped, the nearby metal or pair of metals whose spheres gain most s electrons in r²SCAN. Beside an H, those must also match the metals that hold the electrons in our DFT code. If that leaves no O or no metal, the most changed one is added, which is that within 4 Å whose 1s level the defect moves most, up or down. In, Ga and Zn count as bonded to O within 2.65, 2.35 and 2.5 Å, and to H within 2.45, 2.2 and 2.25, and H to O within 1.3. An initial-state shift can have the wrong sign beside a defect: in our first 450 or so defects, r²SCAN's hole added 0.4 to 1.0 eV at a hydroxyl, and took 0.3 to 1.0 eV from a metal with trapped electrons, 0.2 ± 0.1 from a hydride's metal and 0.1 ± 0.2 from an O beside a vacancy. Beside a charged defect that was alone, with no free carriers, the shifts would be roughly 0.2 eV higher for each positive charge and lower for each negative one, which can be 100% of them, and that isn't added. The few drawn atoms leave the zero of the shifts with a hole unsure by about 0.04 eV, or 8% of a shift of 0.5 eV. In five defects' cells, a cutoff of 600 eV or four k-points moved r²SCAN's shifts by at most 0.01 eV, or 2% of their mean size. Between gases, such shifts were within about 5% of those of PySCF with all electrons, though each metal had only two or three gases. No larger cell was tried, and no second code has repeated a film. Against hydroxyls' measured O 1s shifts in eight crystalline hydroxides and oxyhydroxides, r²SCAN's were 14% (0.16 eV) off on average, mostly too small, which passes our bar of 25%. LAK's and HSE06's were 12% off. In amorphous InGaZnO₄, ZnGa₂O₄ and ZnAl₂O₄, seven separations of O 1s from a metal's line, less the same in that metal's own oxide, were 92% (0.23 eV) off in r²SCAN, which misses that bar, though the sources themselves scatter by 0.1 to 0.3 eV. The shifts of metal–metal bonds in GaSe and InSe had the right sign and were 33% too small, but are too few for a test. No shift at a vacancy or a hydride was checked. Sites with no such form, which can be most of them, give no value. Two sites that lead to one form count once, and a quantity is over those that have it in all its methods. The methods share their atoms, so they can agree on a difference that is only the sample's scatter."], "members": [{"member": "In:Ga:Zn = 3:1:0, cooled at 10 K/ps", "note": "Over 14 values, with a standard error of about 0.09. In 3, the form is shallow in r²SCAN, and may ionise in a larger cell. In 1, the form relaxes to another structure in HSE06.", "r²SCAN": -0.48, "LAK": -0.52, "HSE06": -0.52}, {"member": "In:Ga:Zn = 3:1:1, cooled at 10 K/ps", "note": "Over 10 values, with a standard error of about 0.09. In 3, the form is shallow in r²SCAN, and may ionise in a larger cell. In 1, the form lies over another that a wider search found at its site. In 1, the form leaves a lasting rearrangement of the film.", "r²SCAN": -0.31, "LAK": -0.34, "HSE06": -0.33}, {"member": "In:Ga:Zn = 3:1:2, cooled at 10 K/ps", "note": "Over 6 values, with a standard error of about 0.09. In 1, the form leaves a lasting rearrangement of the film.", "r²SCAN": -0.32, "LAK": -0.36, "HSE06": -0.35}], "agreement": {"margin": 0.13, "all methods": {"on_each_member's_sign": {"agree": 3, "disagree": 0}, "on_each_pair's_order": {"agree": 2, "disagree": 0, "too_close_to_tell": 1}}, "LAK against r²SCAN": {"on_each_member's_sign": {"agree": 3, "disagree": 0}, "on_each_pair's_order": {"agree": 2, "disagree": 0, "too_close_to_tell": 1}, "mean_difference": -0.0367, "mean_absolute_difference_as_percent_of_the_mean_size": 9.9, "mean_absolute_difference_in_changes_between_members_as_percent_of_their_mean_size": null}, "HSE06 against r²SCAN": {"on_each_member's_sign": {"agree": 3, "disagree": 0}, "on_each_pair's_order": {"agree": 2, "disagree": 0, "too_close_to_tell": 1}, "mean_difference": -0.03, "mean_absolute_difference_as_percent_of_the_mean_size": 8.1, "mean_absolute_difference_in_changes_between_members_as_percent_of_their_mean_size": null}}}, {"quantity": "the mean over a film of the In 3d shift of a metal with a share of the trapped electrons at charge 0, with the hole, in eV", "methods_and_checks": ["Plane-wave PAW DFT in VASP 6.6.1, with the potentials In_d, Ga_d_GW, Zn, O and H, at 450 eV, in a periodic amorphous cell of about 72 metal atoms, made self-consistent at the one k-point (¼, ¼, ¼). Each run begins with a rough one in PBEsol, which in a charged cell gives a BRMIX warning, as it starts from neutral atoms. Every run is a single point at a structure that r²SCAN relaxed in our DFT code, in a cell that a learned potential had quenched. A defect's structure is a minimum from a search about one site. It needn't be the lowest there, nor its charge the stable one. The cell has one defect for about 100 O, and a uniform background cancels any charge. Its O are matched to the perfect film's by the least movement, which also names any vacant site, and a distance from the defect is from the nearest of that site and its H. r²SCAN and LAK are meta-GGAs, and HSE06 is a screened hybrid. A shift is a core electron's binding energy, as XPS sees it, less its element's mean in the perfect cell. An initial-state shift has no hole, and is that of the depth of r²SCAN's 1s level, for the metals too. A shift with the hole comes from the cost in total energy of taking an electron from one atom's O 1s, In 3d, Ga 2p or Zn 2p shell and out of the cell, while the valence electrons relax, without spin, and the atoms and the other core electrons are held. That cost less the 1s level's depth is set against its mean over eight O, or two atoms of that metal, drawn at random from the perfect cell, and the difference is added to the initial-state shift. A defect's cell is aligned with the perfect one on the levels of the half of the atoms that lie furthest from the defect. The atoms described are any hydroxyl's O, the nearest metal to any H on metal and, where electrons are trapped, the nearby metal or pair of metals whose spheres gain most s electrons in r²SCAN. Beside an H, those must also match the metals that hold the electrons in our DFT code. If that leaves no O or no metal, the most changed one is added, which is that within 4 Å whose 1s level the defect moves most, up or down. In, Ga and Zn count as bonded to O within 2.65, 2.35 and 2.5 Å, and to H within 2.45, 2.2 and 2.25, and H to O within 1.3. An initial-state shift can have the wrong sign beside a defect: in our first 450 or so defects, r²SCAN's hole added 0.4 to 1.0 eV at a hydroxyl, and took 0.3 to 1.0 eV from a metal with trapped electrons, 0.2 ± 0.1 from a hydride's metal and 0.1 ± 0.2 from an O beside a vacancy. Beside a charged defect that was alone, with no free carriers, the shifts would be roughly 0.2 eV higher for each positive charge and lower for each negative one, which can be 100% of them, and that isn't added. The few drawn atoms leave the zero of the shifts with a hole unsure by about 0.04 eV, or 8% of a shift of 0.5 eV. In five defects' cells, a cutoff of 600 eV or four k-points moved r²SCAN's shifts by at most 0.01 eV, or 2% of their mean size. Between gases, such shifts were within about 5% of those of PySCF with all electrons, though each metal had only two or three gases. No larger cell was tried, and no second code has repeated a film. Against hydroxyls' measured O 1s shifts in eight crystalline hydroxides and oxyhydroxides, r²SCAN's were 14% (0.16 eV) off on average, mostly too small, which passes our bar of 25%. LAK's and HSE06's were 12% off. In amorphous InGaZnO₄, ZnGa₂O₄ and ZnAl₂O₄, seven separations of O 1s from a metal's line, less the same in that metal's own oxide, were 92% (0.23 eV) off in r²SCAN, which misses that bar, though the sources themselves scatter by 0.1 to 0.3 eV. The shifts of metal–metal bonds in GaSe and InSe had the right sign and were 33% too small, but are too few for a test. No shift at a vacancy or a hydride was checked. Sites with no such form, which can be most of them, give no value. Two sites that lead to one form count once, and a quantity is over those that have it in all its methods. The methods share their atoms, so they can agree on a difference that is only the sample's scatter."], "members": [{"member": "In:Ga:Zn = 3:1:0, cooled at 10 K/ps", "note": "Over 35 values, with a standard error of about 0.03. In 18, the form is shallow in r²SCAN, and may ionise in a larger cell. In 3, the form leaves a lasting rearrangement of the film. In 2, the form relaxes to another structure in HSE06.", "r²SCAN": -0.33, "LAK": -0.35, "HSE06": -0.4}, {"member": "In:Ga:Zn = 3:1:1, cooled at 10 K/ps", "note": "Over 39 values, with a standard error of about 0.04. In 9, the form is shallow in r²SCAN, and may ionise in a larger cell. In 1, the form lies over another that a wider search found at its site. In 7, the form leaves a lasting rearrangement of the film. In 2, the form relaxes to another structure in HSE06.", "r²SCAN": -0.24, "LAK": -0.26, "HSE06": -0.3}, {"member": "In:Ga:Zn = 3:1:2, cooled at 10 K/ps", "note": "Over 31 values, with a standard error of about 0.04. In 11, the form is shallow in r²SCAN, and may ionise in a larger cell. In 9, the form leaves a lasting rearrangement of the film.", "r²SCAN": -0.34, "LAK": -0.35, "HSE06": -0.41}], "agreement": {"margin": 0.06, "all methods": {"on_each_member's_sign": {"agree": 3, "disagree": 0}, "on_each_pair's_order": {"agree": 2, "disagree": 0, "too_close_to_tell": 1}}, "LAK against r²SCAN": {"on_each_member's_sign": {"agree": 3, "disagree": 0}, "on_each_pair's_order": {"agree": 2, "disagree": 0, "too_close_to_tell": 1}, "mean_difference": -0.0167, "mean_absolute_difference_as_percent_of_the_mean_size": 5.5, "mean_absolute_difference_in_changes_between_members_as_percent_of_their_mean_size": 10.0}, "HSE06 against r²SCAN": {"on_each_member's_sign": {"agree": 3, "disagree": 0}, "on_each_pair's_order": {"agree": 2, "disagree": 0, "too_close_to_tell": 1}, "mean_difference": -0.0667, "mean_absolute_difference_as_percent_of_the_mean_size": 22.0, "mean_absolute_difference_in_changes_between_members_as_percent_of_their_mean_size": 10.0}}}, {"quantity": "the mean over a film of the In 3d shift of the most changed metal within 4 Å at charge +2, with the hole, in eV", "methods_and_checks": ["Plane-wave PAW DFT in VASP 6.6.1, with the potentials In_d, Ga_d_GW, Zn, O and H, at 450 eV, in a periodic amorphous cell of about 72 metal atoms, made self-consistent at the one k-point (¼, ¼, ¼). Each run begins with a rough one in PBEsol, which in a charged cell gives a BRMIX warning, as it starts from neutral atoms. Every run is a single point at a structure that r²SCAN relaxed in our DFT code, in a cell that a learned potential had quenched. A defect's structure is a minimum from a search about one site. It needn't be the lowest there, nor its charge the stable one. The cell has one defect for about 100 O, and a uniform background cancels any charge. Its O are matched to the perfect film's by the least movement, which also names any vacant site, and a distance from the defect is from the nearest of that site and its H. r²SCAN and LAK are meta-GGAs, and HSE06 is a screened hybrid. A shift is a core electron's binding energy, as XPS sees it, less its element's mean in the perfect cell. An initial-state shift has no hole, and is that of the depth of r²SCAN's 1s level, for the metals too. A shift with the hole comes from the cost in total energy of taking an electron from one atom's O 1s, In 3d, Ga 2p or Zn 2p shell and out of the cell, while the valence electrons relax, without spin, and the atoms and the other core electrons are held. That cost less the 1s level's depth is set against its mean over eight O, or two atoms of that metal, drawn at random from the perfect cell, and the difference is added to the initial-state shift. A defect's cell is aligned with the perfect one on the levels of the half of the atoms that lie furthest from the defect. The atoms described are any hydroxyl's O, the nearest metal to any H on metal and, where electrons are trapped, the nearby metal or pair of metals whose spheres gain most s electrons in r²SCAN. Beside an H, those must also match the metals that hold the electrons in our DFT code. If that leaves no O or no metal, the most changed one is added, which is that within 4 Å whose 1s level the defect moves most, up or down. In, Ga and Zn count as bonded to O within 2.65, 2.35 and 2.5 Å, and to H within 2.45, 2.2 and 2.25, and H to O within 1.3. An initial-state shift can have the wrong sign beside a defect: in our first 450 or so defects, r²SCAN's hole added 0.4 to 1.0 eV at a hydroxyl, and took 0.3 to 1.0 eV from a metal with trapped electrons, 0.2 ± 0.1 from a hydride's metal and 0.1 ± 0.2 from an O beside a vacancy. Beside a charged defect that was alone, with no free carriers, the shifts would be roughly 0.2 eV higher for each positive charge and lower for each negative one, which can be 100% of them, and that isn't added. The few drawn atoms leave the zero of the shifts with a hole unsure by about 0.04 eV, or 8% of a shift of 0.5 eV. In five defects' cells, a cutoff of 600 eV or four k-points moved r²SCAN's shifts by at most 0.01 eV, or 2% of their mean size. Between gases, such shifts were within about 5% of those of PySCF with all electrons, though each metal had only two or three gases. No larger cell was tried, and no second code has repeated a film. Against hydroxyls' measured O 1s shifts in eight crystalline hydroxides and oxyhydroxides, r²SCAN's were 14% (0.16 eV) off on average, mostly too small, which passes our bar of 25%. LAK's and HSE06's were 12% off. In amorphous InGaZnO₄, ZnGa₂O₄ and ZnAl₂O₄, seven separations of O 1s from a metal's line, less the same in that metal's own oxide, were 92% (0.23 eV) off in r²SCAN, which misses that bar, though the sources themselves scatter by 0.1 to 0.3 eV. The shifts of metal–metal bonds in GaSe and InSe had the right sign and were 33% too small, but are too few for a test. No shift at a vacancy or a hydride was checked. Sites with no such form, which can be most of them, give no value. Two sites that lead to one form count once, and a quantity is over those that have it in all its methods. The methods share their atoms, so they can agree on a difference that is only the sample's scatter."], "members": [{"member": "In:Ga:Zn = 3:1:0, cooled at 10 K/ps", "note": "Over 27 values, with a standard error of about 0.05. In 12, the form leaves a lasting rearrangement of the film. In 6, the form lies over another that a wider search found at its site. In 1, the form relaxes to another structure in HSE06.", "r²SCAN": 0.38, "LAK": 0.39, "HSE06": 0.41}, {"member": "In:Ga:Zn = 3:1:1, cooled at 10 K/ps", "note": "Over 23 values, with a standard error of about 0.06. In 8, the form leaves a lasting rearrangement of the film. In 1, the form relaxes to another structure in HSE06. In 5, the form lies over another that a wider search found at its site.", "r²SCAN": 0.49, "LAK": 0.49, "HSE06": 0.54}, {"member": "In:Ga:Zn = 3:1:2, cooled at 10 K/ps", "note": "Over 17 values, with a standard error of about 0.05. In 5, the form leaves a lasting rearrangement of the film. In 1, the form relaxes to another structure in HSE06.", "r²SCAN": 0.44, "LAK": 0.45, "HSE06": 0.48}], "agreement": {"margin": 0.09, "all methods": {"on_each_member's_sign": {"agree": 3, "disagree": 0}, "on_each_pair's_order": {"agree": 1, "disagree": 0, "too_close_to_tell": 2}}, "LAK against r²SCAN": {"on_each_member's_sign": {"agree": 3, "disagree": 0}, "on_each_pair's_order": {"agree": 1, "disagree": 0, "too_close_to_tell": 2}, "mean_difference": 0.00667, "mean_absolute_difference_as_percent_of_the_mean_size": 1.5, "mean_absolute_difference_in_changes_between_members_as_percent_of_their_mean_size": null}, "HSE06 against r²SCAN": {"on_each_member's_sign": {"agree": 3, "disagree": 0}, "on_each_pair's_order": {"agree": 1, "disagree": 0, "too_close_to_tell": 2}, "mean_difference": 0.04, "mean_absolute_difference_as_percent_of_the_mean_size": 9.2, "mean_absolute_difference_in_changes_between_members_as_percent_of_their_mean_size": null}}}, {"quantity": "the mean over a film of the O 1s shift of the most changed O within 4 Å at charge +2, with the hole, in eV", "methods_and_checks": ["Plane-wave PAW DFT in VASP 6.6.1, with the potentials In_d, Ga_d_GW, Zn, O and H, at 450 eV, in a periodic amorphous cell of about 72 metal atoms, made self-consistent at the one k-point (¼, ¼, ¼). Each run begins with a rough one in PBEsol, which in a charged cell gives a BRMIX warning, as it starts from neutral atoms. Every run is a single point at a structure that r²SCAN relaxed in our DFT code, in a cell that a learned potential had quenched. A defect's structure is a minimum from a search about one site. It needn't be the lowest there, nor its charge the stable one. The cell has one defect for about 100 O, and a uniform background cancels any charge. Its O are matched to the perfect film's by the least movement, which also names any vacant site, and a distance from the defect is from the nearest of that site and its H. r²SCAN and LAK are meta-GGAs, and HSE06 is a screened hybrid. A shift is a core electron's binding energy, as XPS sees it, less its element's mean in the perfect cell. An initial-state shift has no hole, and is that of the depth of r²SCAN's 1s level, for the metals too. A shift with the hole comes from the cost in total energy of taking an electron from one atom's O 1s, In 3d, Ga 2p or Zn 2p shell and out of the cell, while the valence electrons relax, without spin, and the atoms and the other core electrons are held. That cost less the 1s level's depth is set against its mean over eight O, or two atoms of that metal, drawn at random from the perfect cell, and the difference is added to the initial-state shift. A defect's cell is aligned with the perfect one on the levels of the half of the atoms that lie furthest from the defect. The atoms described are any hydroxyl's O, the nearest metal to any H on metal and, where electrons are trapped, the nearby metal or pair of metals whose spheres gain most s electrons in r²SCAN. Beside an H, those must also match the metals that hold the electrons in our DFT code. If that leaves no O or no metal, the most changed one is added, which is that within 4 Å whose 1s level the defect moves most, up or down. In, Ga and Zn count as bonded to O within 2.65, 2.35 and 2.5 Å, and to H within 2.45, 2.2 and 2.25, and H to O within 1.3. An initial-state shift can have the wrong sign beside a defect: in our first 450 or so defects, r²SCAN's hole added 0.4 to 1.0 eV at a hydroxyl, and took 0.3 to 1.0 eV from a metal with trapped electrons, 0.2 ± 0.1 from a hydride's metal and 0.1 ± 0.2 from an O beside a vacancy. Beside a charged defect that was alone, with no free carriers, the shifts would be roughly 0.2 eV higher for each positive charge and lower for each negative one, which can be 100% of them, and that isn't added. The few drawn atoms leave the zero of the shifts with a hole unsure by about 0.04 eV, or 8% of a shift of 0.5 eV. In five defects' cells, a cutoff of 600 eV or four k-points moved r²SCAN's shifts by at most 0.01 eV, or 2% of their mean size. Between gases, such shifts were within about 5% of those of PySCF with all electrons, though each metal had only two or three gases. No larger cell was tried, and no second code has repeated a film. Against hydroxyls' measured O 1s shifts in eight crystalline hydroxides and oxyhydroxides, r²SCAN's were 14% (0.16 eV) off on average, mostly too small, which passes our bar of 25%. LAK's and HSE06's were 12% off. In amorphous InGaZnO₄, ZnGa₂O₄ and ZnAl₂O₄, seven separations of O 1s from a metal's line, less the same in that metal's own oxide, were 92% (0.23 eV) off in r²SCAN, which misses that bar, though the sources themselves scatter by 0.1 to 0.3 eV. The shifts of metal–metal bonds in GaSe and InSe had the right sign and were 33% too small, but are too few for a test. No shift at a vacancy or a hydride was checked. Sites with no such form, which can be most of them, give no value. Two sites that lead to one form count once, and a quantity is over those that have it in all its methods. The methods share their atoms, so they can agree on a difference that is only the sample's scatter."], "members": [{"member": "In:Ga:Zn = 3:1:0, cooled at 10 K/ps", "note": "Over 35 values, with a standard error of about 0.07. In 14, the form leaves a lasting rearrangement of the film. In 8, the form lies over another that a wider search found at its site. In 2, the form relaxes to another structure in HSE06.", "r²SCAN": 0.4, "LAK": 0.41, "HSE06": 0.42}, {"member": "In:Ga:Zn = 3:1:1, cooled at 10 K/ps", "note": "Over 34 values, with a standard error of about 0.06. In 10, the form leaves a lasting rearrangement of the film. In 1, the form relaxes to another structure in HSE06. In 5, the form lies over another that a wider search found at its site.", "r²SCAN": 0.51, "LAK": 0.52, "HSE06": 0.53}, {"member": "In:Ga:Zn = 3:1:2, cooled at 10 K/ps", "note": "Over 29 values, with a standard error of about 0.07. In 2, the form lies over another that a wider search found at its site. In 10, the form leaves a lasting rearrangement of the film. In 1, the form relaxes to another structure in HSE06.", "r²SCAN": 0.42, "LAK": 0.44, "HSE06": 0.44}], "agreement": {"margin": 0.1, "all methods": {"on_each_member's_sign": {"agree": 3, "disagree": 0}, "on_each_pair's_order": {"agree": 1, "disagree": 0, "too_close_to_tell": 2}}, "LAK against r²SCAN": {"on_each_member's_sign": {"agree": 3, "disagree": 0}, "on_each_pair's_order": {"agree": 1, "disagree": 0, "too_close_to_tell": 2}, "mean_difference": 0.0133, "mean_absolute_difference_as_percent_of_the_mean_size": 3.0, "mean_absolute_difference_in_changes_between_members_as_percent_of_their_mean_size": null}, "HSE06 against r²SCAN": {"on_each_member's_sign": {"agree": 3, "disagree": 0}, "on_each_pair's_order": {"agree": 1, "disagree": 0, "too_close_to_tell": 2}, "mean_difference": 0.02, "mean_absolute_difference_as_percent_of_the_mean_size": 4.5, "mean_absolute_difference_in_changes_between_members_as_percent_of_their_mean_size": null}}}, {"quantity": "the mean over a film of the O 1s shift of the most changed O within 4 Å at charge 0, with the hole, in eV", "methods_and_checks": ["Plane-wave PAW DFT in VASP 6.6.1, with the potentials In_d, Ga_d_GW, Zn, O and H, at 450 eV, in a periodic amorphous cell of about 72 metal atoms, made self-consistent at the one k-point (¼, ¼, ¼). Each run begins with a rough one in PBEsol, which in a charged cell gives a BRMIX warning, as it starts from neutral atoms. Every run is a single point at a structure that r²SCAN relaxed in our DFT code, in a cell that a learned potential had quenched. A defect's structure is a minimum from a search about one site. It needn't be the lowest there, nor its charge the stable one. The cell has one defect for about 100 O, and a uniform background cancels any charge. Its O are matched to the perfect film's by the least movement, which also names any vacant site, and a distance from the defect is from the nearest of that site and its H. r²SCAN and LAK are meta-GGAs, and HSE06 is a screened hybrid. A shift is a core electron's binding energy, as XPS sees it, less its element's mean in the perfect cell. An initial-state shift has no hole, and is that of the depth of r²SCAN's 1s level, for the metals too. A shift with the hole comes from the cost in total energy of taking an electron from one atom's O 1s, In 3d, Ga 2p or Zn 2p shell and out of the cell, while the valence electrons relax, without spin, and the atoms and the other core electrons are held. That cost less the 1s level's depth is set against its mean over eight O, or two atoms of that metal, drawn at random from the perfect cell, and the difference is added to the initial-state shift. A defect's cell is aligned with the perfect one on the levels of the half of the atoms that lie furthest from the defect. The atoms described are any hydroxyl's O, the nearest metal to any H on metal and, where electrons are trapped, the nearby metal or pair of metals whose spheres gain most s electrons in r²SCAN. Beside an H, those must also match the metals that hold the electrons in our DFT code. If that leaves no O or no metal, the most changed one is added, which is that within 4 Å whose 1s level the defect moves most, up or down. In, Ga and Zn count as bonded to O within 2.65, 2.35 and 2.5 Å, and to H within 2.45, 2.2 and 2.25, and H to O within 1.3. An initial-state shift can have the wrong sign beside a defect: in our first 450 or so defects, r²SCAN's hole added 0.4 to 1.0 eV at a hydroxyl, and took 0.3 to 1.0 eV from a metal with trapped electrons, 0.2 ± 0.1 from a hydride's metal and 0.1 ± 0.2 from an O beside a vacancy. Beside a charged defect that was alone, with no free carriers, the shifts would be roughly 0.2 eV higher for each positive charge and lower for each negative one, which can be 100% of them, and that isn't added. The few drawn atoms leave the zero of the shifts with a hole unsure by about 0.04 eV, or 8% of a shift of 0.5 eV. In five defects' cells, a cutoff of 600 eV or four k-points moved r²SCAN's shifts by at most 0.01 eV, or 2% of their mean size. Between gases, such shifts were within about 5% of those of PySCF with all electrons, though each metal had only two or three gases. No larger cell was tried, and no second code has repeated a film. Against hydroxyls' measured O 1s shifts in eight crystalline hydroxides and oxyhydroxides, r²SCAN's were 14% (0.16 eV) off on average, mostly too small, which passes our bar of 25%. LAK's and HSE06's were 12% off. In amorphous InGaZnO₄, ZnGa₂O₄ and ZnAl₂O₄, seven separations of O 1s from a metal's line, less the same in that metal's own oxide, were 92% (0.23 eV) off in r²SCAN, which misses that bar, though the sources themselves scatter by 0.1 to 0.3 eV. The shifts of metal–metal bonds in GaSe and InSe had the right sign and were 33% too small, but are too few for a test. No shift at a vacancy or a hydride was checked. Sites with no such form, which can be most of them, give no value. Two sites that lead to one form count once, and a quantity is over those that have it in all its methods. The methods share their atoms, so they can agree on a difference that is only the sample's scatter."], "members": [{"member": "In:Ga:Zn = 3:1:0, cooled at 10 K/ps", "note": "Over 28 values, with a standard error of about 0.08. In 12, the form is shallow in r²SCAN, and may ionise in a larger cell. In 2, the form leaves a lasting rearrangement of the film. In 2, the form relaxes to another structure in HSE06.", "r²SCAN": 0.01, "LAK": -0.02, "HSE06": -0.02}, {"member": "In:Ga:Zn = 3:1:1, cooled at 10 K/ps", "note": "Over 31 values, with a standard error of about 0.08. In 9, the form is shallow in r²SCAN, and may ionise in a larger cell. In 1, the form lies over another that a wider search found at its site. In 5, the form leaves a lasting rearrangement of the film. In 1, the form relaxes to another structure in HSE06.", "r²SCAN": 0.1, "LAK": 0.08, "HSE06": 0.08}, {"member": "In:Ga:Zn = 3:1:2, cooled at 10 K/ps", "note": "Over 24 values, with a standard error of about 0.08. In 8, the form is shallow in r²SCAN, and may ionise in a larger cell. In 6, the form leaves a lasting rearrangement of the film.", "r²SCAN": 0.03, "LAK": 0.0, "HSE06": 0.01}], "agreement": {"margin": 0.11, "all methods": {"on_each_member's_sign": {"agree": 0, "disagree": 0, "too_close_to_tell": 3}, "on_each_pair's_order": {"agree": 0, "disagree": 0, "too_close_to_tell": 3}}, "LAK against r²SCAN": {"on_each_member's_sign": {"agree": 0, "disagree": 0, "too_close_to_tell": 3}, "on_each_pair's_order": {"agree": 0, "disagree": 0, "too_close_to_tell": 3}, "mean_difference": -0.0267, "mean_absolute_difference_as_percent_of_the_mean_size": null, "mean_absolute_difference_in_changes_between_members_as_percent_of_their_mean_size": null}, "HSE06 against r²SCAN": {"on_each_member's_sign": {"agree": 0, "disagree": 0, "too_close_to_tell": 3}, "on_each_pair's_order": {"agree": 0, "disagree": 0, "too_close_to_tell": 3}, "mean_difference": -0.0233, "mean_absolute_difference_as_percent_of_the_mean_size": null, "mean_absolute_difference_in_changes_between_members_as_percent_of_their_mean_size": null}}}, {"quantity": "the mean over a film of the change from the perfect film in the mean initial-state shift of the O within 4 Å of the defect at charge +2, in eV", "methods_and_checks": ["Plane-wave PAW DFT in VASP 6.6.1, with the potentials In_d, Ga_d_GW, Zn, O and H, at 450 eV, in a periodic amorphous cell of about 72 metal atoms, made self-consistent at the one k-point (¼, ¼, ¼). Each run begins with a rough one in PBEsol, which in a charged cell gives a BRMIX warning, as it starts from neutral atoms. Every run is a single point at a structure that r²SCAN relaxed in our DFT code, in a cell that a learned potential had quenched. A defect's structure is a minimum from a search about one site. It needn't be the lowest there, nor its charge the stable one. The cell has one defect for about 100 O, and a uniform background cancels any charge. Its O are matched to the perfect film's by the least movement, which also names any vacant site, and a distance from the defect is from the nearest of that site and its H. r²SCAN and LAK are meta-GGAs, and HSE06 is a screened hybrid. A shift is a core electron's binding energy, as XPS sees it, less its element's mean in the perfect cell. An initial-state shift has no hole, and is that of the depth of r²SCAN's 1s level, for the metals too. A shift with the hole comes from the cost in total energy of taking an electron from one atom's O 1s, In 3d, Ga 2p or Zn 2p shell and out of the cell, while the valence electrons relax, without spin, and the atoms and the other core electrons are held. That cost less the 1s level's depth is set against its mean over eight O, or two atoms of that metal, drawn at random from the perfect cell, and the difference is added to the initial-state shift. A defect's cell is aligned with the perfect one on the levels of the half of the atoms that lie furthest from the defect. The atoms described are any hydroxyl's O, the nearest metal to any H on metal and, where electrons are trapped, the nearby metal or pair of metals whose spheres gain most s electrons in r²SCAN. Beside an H, those must also match the metals that hold the electrons in our DFT code. If that leaves no O or no metal, the most changed one is added, which is that within 4 Å whose 1s level the defect moves most, up or down. In, Ga and Zn count as bonded to O within 2.65, 2.35 and 2.5 Å, and to H within 2.45, 2.2 and 2.25, and H to O within 1.3. An initial-state shift can have the wrong sign beside a defect: in our first 450 or so defects, r²SCAN's hole added 0.4 to 1.0 eV at a hydroxyl, and took 0.3 to 1.0 eV from a metal with trapped electrons, 0.2 ± 0.1 from a hydride's metal and 0.1 ± 0.2 from an O beside a vacancy. Beside a charged defect that was alone, with no free carriers, the shifts would be roughly 0.2 eV higher for each positive charge and lower for each negative one, which can be 100% of them, and that isn't added. The few drawn atoms leave the zero of the shifts with a hole unsure by about 0.04 eV, or 8% of a shift of 0.5 eV. In five defects' cells, a cutoff of 600 eV or four k-points moved r²SCAN's shifts by at most 0.01 eV, or 2% of their mean size. Between gases, such shifts were within about 5% of those of PySCF with all electrons, though each metal had only two or three gases. No larger cell was tried, and no second code has repeated a film. Against hydroxyls' measured O 1s shifts in eight crystalline hydroxides and oxyhydroxides, r²SCAN's were 14% (0.16 eV) off on average, mostly too small, which passes our bar of 25%. LAK's and HSE06's were 12% off. In amorphous InGaZnO₄, ZnGa₂O₄ and ZnAl₂O₄, seven separations of O 1s from a metal's line, less the same in that metal's own oxide, were 92% (0.23 eV) off in r²SCAN, which misses that bar, though the sources themselves scatter by 0.1 to 0.3 eV. The shifts of metal–metal bonds in GaSe and InSe had the right sign and were 33% too small, but are too few for a test. No shift at a vacancy or a hydride was checked. Sites with no such form, which can be most of them, give no value. Two sites that lead to one form count once, and a quantity is over those that have it in all its methods. The methods share their atoms, so they can agree on a difference that is only the sample's scatter."], "members": [{"member": "In:Ga:Zn = 3:1:0, cooled at 10 K/ps", "note": "Over 35 values, with a standard error of about 0.02. In 14, the form leaves a lasting rearrangement of the film. In 8, the form lies over another that a wider search found at its site. In 2, the form relaxes to another structure in HSE06.", "r²SCAN": 0.18}, {"member": "In:Ga:Zn = 3:1:1, cooled at 10 K/ps", "note": "Over 34 values, with a standard error of about 0.02. In 10, the form leaves a lasting rearrangement of the film. In 1, the form relaxes to another structure in HSE06. In 5, the form lies over another that a wider search found at its site.", "r²SCAN": 0.21}, {"member": "In:Ga:Zn = 3:1:2, cooled at 10 K/ps", "note": "Over 29 values, with a standard error of about 0.02. In 2, the form lies over another that a wider search found at its site. In 10, the form leaves a lasting rearrangement of the film. In 1, the form relaxes to another structure in HSE06.", "r²SCAN": 0.18}]}, {"quantity": "the mean over a film of the change from the perfect film in the mean initial-state shift of the O within 4 Å of the defect at charge 0, in eV", "methods_and_checks": ["Plane-wave PAW DFT in VASP 6.6.1, with the potentials In_d, Ga_d_GW, Zn, O and H, at 450 eV, in a periodic amorphous cell of about 72 metal atoms, made self-consistent at the one k-point (¼, ¼, ¼). Each run begins with a rough one in PBEsol, which in a charged cell gives a BRMIX warning, as it starts from neutral atoms. Every run is a single point at a structure that r²SCAN relaxed in our DFT code, in a cell that a learned potential had quenched. A defect's structure is a minimum from a search about one site. It needn't be the lowest there, nor its charge the stable one. The cell has one defect for about 100 O, and a uniform background cancels any charge. Its O are matched to the perfect film's by the least movement, which also names any vacant site, and a distance from the defect is from the nearest of that site and its H. r²SCAN and LAK are meta-GGAs, and HSE06 is a screened hybrid. A shift is a core electron's binding energy, as XPS sees it, less its element's mean in the perfect cell. An initial-state shift has no hole, and is that of the depth of r²SCAN's 1s level, for the metals too. A shift with the hole comes from the cost in total energy of taking an electron from one atom's O 1s, In 3d, Ga 2p or Zn 2p shell and out of the cell, while the valence electrons relax, without spin, and the atoms and the other core electrons are held. That cost less the 1s level's depth is set against its mean over eight O, or two atoms of that metal, drawn at random from the perfect cell, and the difference is added to the initial-state shift. A defect's cell is aligned with the perfect one on the levels of the half of the atoms that lie furthest from the defect. The atoms described are any hydroxyl's O, the nearest metal to any H on metal and, where electrons are trapped, the nearby metal or pair of metals whose spheres gain most s electrons in r²SCAN. Beside an H, those must also match the metals that hold the electrons in our DFT code. If that leaves no O or no metal, the most changed one is added, which is that within 4 Å whose 1s level the defect moves most, up or down. In, Ga and Zn count as bonded to O within 2.65, 2.35 and 2.5 Å, and to H within 2.45, 2.2 and 2.25, and H to O within 1.3. An initial-state shift can have the wrong sign beside a defect: in our first 450 or so defects, r²SCAN's hole added 0.4 to 1.0 eV at a hydroxyl, and took 0.3 to 1.0 eV from a metal with trapped electrons, 0.2 ± 0.1 from a hydride's metal and 0.1 ± 0.2 from an O beside a vacancy. Beside a charged defect that was alone, with no free carriers, the shifts would be roughly 0.2 eV higher for each positive charge and lower for each negative one, which can be 100% of them, and that isn't added. The few drawn atoms leave the zero of the shifts with a hole unsure by about 0.04 eV, or 8% of a shift of 0.5 eV. In five defects' cells, a cutoff of 600 eV or four k-points moved r²SCAN's shifts by at most 0.01 eV, or 2% of their mean size. Between gases, such shifts were within about 5% of those of PySCF with all electrons, though each metal had only two or three gases. No larger cell was tried, and no second code has repeated a film. Against hydroxyls' measured O 1s shifts in eight crystalline hydroxides and oxyhydroxides, r²SCAN's were 14% (0.16 eV) off on average, mostly too small, which passes our bar of 25%. LAK's and HSE06's were 12% off. In amorphous InGaZnO₄, ZnGa₂O₄ and ZnAl₂O₄, seven separations of O 1s from a metal's line, less the same in that metal's own oxide, were 92% (0.23 eV) off in r²SCAN, which misses that bar, though the sources themselves scatter by 0.1 to 0.3 eV. The shifts of metal–metal bonds in GaSe and InSe had the right sign and were 33% too small, but are too few for a test. No shift at a vacancy or a hydride was checked. Sites with no such form, which can be most of them, give no value. Two sites that lead to one form count once, and a quantity is over those that have it in all its methods. The methods share their atoms, so they can agree on a difference that is only the sample's scatter."], "members": [{"member": "In:Ga:Zn = 3:1:0, cooled at 10 K/ps", "note": "Over 28 values, with a standard error of about 0.02. In 12, the form is shallow in r²SCAN, and may ionise in a larger cell. In 2, the form leaves a lasting rearrangement of the film. In 2, the form relaxes to another structure in HSE06.", "r²SCAN": 0.02}, {"member": "In:Ga:Zn = 3:1:1, cooled at 10 K/ps", "note": "Over 31 values, with a standard error of about 0.01. In 9, the form is shallow in r²SCAN, and may ionise in a larger cell. In 1, the form lies over another that a wider search found at its site. In 5, the form leaves a lasting rearrangement of the film. In 1, the form relaxes to another structure in HSE06.", "r²SCAN": 0.06}, {"member": "In:Ga:Zn = 3:1:2, cooled at 10 K/ps", "note": "Over 24 values, with a standard error of about 0.02. In 8, the form is shallow in r²SCAN, and may ionise in a larger cell. In 6, the form leaves a lasting rearrangement of the film.", "r²SCAN": 0.01}]}, {"quantity": "the mean over a film of the change from the perfect film in the number of the cell's O with an initial-state shift of over +0.8 eV at charge +2", "methods_and_checks": ["Plane-wave PAW DFT in VASP 6.6.1, with the potentials In_d, Ga_d_GW, Zn, O and H, at 450 eV, in a periodic amorphous cell of about 72 metal atoms, made self-consistent at the one k-point (¼, ¼, ¼). Each run begins with a rough one in PBEsol, which in a charged cell gives a BRMIX warning, as it starts from neutral atoms. Every run is a single point at a structure that r²SCAN relaxed in our DFT code, in a cell that a learned potential had quenched. A defect's structure is a minimum from a search about one site. It needn't be the lowest there, nor its charge the stable one. The cell has one defect for about 100 O, and a uniform background cancels any charge. Its O are matched to the perfect film's by the least movement, which also names any vacant site, and a distance from the defect is from the nearest of that site and its H. r²SCAN and LAK are meta-GGAs, and HSE06 is a screened hybrid. A shift is a core electron's binding energy, as XPS sees it, less its element's mean in the perfect cell. An initial-state shift has no hole, and is that of the depth of r²SCAN's 1s level, for the metals too. A shift with the hole comes from the cost in total energy of taking an electron from one atom's O 1s, In 3d, Ga 2p or Zn 2p shell and out of the cell, while the valence electrons relax, without spin, and the atoms and the other core electrons are held. That cost less the 1s level's depth is set against its mean over eight O, or two atoms of that metal, drawn at random from the perfect cell, and the difference is added to the initial-state shift. A defect's cell is aligned with the perfect one on the levels of the half of the atoms that lie furthest from the defect. The atoms described are any hydroxyl's O, the nearest metal to any H on metal and, where electrons are trapped, the nearby metal or pair of metals whose spheres gain most s electrons in r²SCAN. Beside an H, those must also match the metals that hold the electrons in our DFT code. If that leaves no O or no metal, the most changed one is added, which is that within 4 Å whose 1s level the defect moves most, up or down. In, Ga and Zn count as bonded to O within 2.65, 2.35 and 2.5 Å, and to H within 2.45, 2.2 and 2.25, and H to O within 1.3. An initial-state shift can have the wrong sign beside a defect: in our first 450 or so defects, r²SCAN's hole added 0.4 to 1.0 eV at a hydroxyl, and took 0.3 to 1.0 eV from a metal with trapped electrons, 0.2 ± 0.1 from a hydride's metal and 0.1 ± 0.2 from an O beside a vacancy. Beside a charged defect that was alone, with no free carriers, the shifts would be roughly 0.2 eV higher for each positive charge and lower for each negative one, which can be 100% of them, and that isn't added. The few drawn atoms leave the zero of the shifts with a hole unsure by about 0.04 eV, or 8% of a shift of 0.5 eV. In five defects' cells, a cutoff of 600 eV or four k-points moved r²SCAN's shifts by at most 0.01 eV, or 2% of their mean size. Between gases, such shifts were within about 5% of those of PySCF with all electrons, though each metal had only two or three gases. No larger cell was tried, and no second code has repeated a film. Against hydroxyls' measured O 1s shifts in eight crystalline hydroxides and oxyhydroxides, r²SCAN's were 14% (0.16 eV) off on average, mostly too small, which passes our bar of 25%. LAK's and HSE06's were 12% off. In amorphous InGaZnO₄, ZnGa₂O₄ and ZnAl₂O₄, seven separations of O 1s from a metal's line, less the same in that metal's own oxide, were 92% (0.23 eV) off in r²SCAN, which misses that bar, though the sources themselves scatter by 0.1 to 0.3 eV. The shifts of metal–metal bonds in GaSe and InSe had the right sign and were 33% too small, but are too few for a test. No shift at a vacancy or a hydride was checked. Sites with no such form, which can be most of them, give no value. Two sites that lead to one form count once, and a quantity is over those that have it in all its methods. The methods share their atoms, so they can agree on a difference that is only the sample's scatter."], "members": [{"member": "In:Ga:Zn = 3:1:0, cooled at 10 K/ps", "note": "Over 35 values, with a standard error of about 0.20. In 14, the form leaves a lasting rearrangement of the film. In 8, the form lies over another that a wider search found at its site. In 2, the form relaxes to another structure in HSE06.", "r²SCAN": 0.94}, {"member": "In:Ga:Zn = 3:1:1, cooled at 10 K/ps", "note": "Over 34 values, with a standard error of about 0.20. In 10, the form leaves a lasting rearrangement of the film. In 1, the form relaxes to another structure in HSE06. In 5, the form lies over another that a wider search found at its site.", "r²SCAN": 0.85}, {"member": "In:Ga:Zn = 3:1:2, cooled at 10 K/ps", "note": "Over 29 values, with a standard error of about 0.24. In 2, the form lies over another that a wider search found at its site. In 10, the form leaves a lasting rearrangement of the film. In 1, the form relaxes to another structure in HSE06.", "r²SCAN": 0.34}]}, {"quantity": "the mean over a film of the change from the perfect film in the number of the cell's O with an initial-state shift of over +0.8 eV at charge 0", "methods_and_checks": ["Plane-wave PAW DFT in VASP 6.6.1, with the potentials In_d, Ga_d_GW, Zn, O and H, at 450 eV, in a periodic amorphous cell of about 72 metal atoms, made self-consistent at the one k-point (¼, ¼, ¼). Each run begins with a rough one in PBEsol, which in a charged cell gives a BRMIX warning, as it starts from neutral atoms. Every run is a single point at a structure that r²SCAN relaxed in our DFT code, in a cell that a learned potential had quenched. A defect's structure is a minimum from a search about one site. It needn't be the lowest there, nor its charge the stable one. The cell has one defect for about 100 O, and a uniform background cancels any charge. Its O are matched to the perfect film's by the least movement, which also names any vacant site, and a distance from the defect is from the nearest of that site and its H. r²SCAN and LAK are meta-GGAs, and HSE06 is a screened hybrid. A shift is a core electron's binding energy, as XPS sees it, less its element's mean in the perfect cell. An initial-state shift has no hole, and is that of the depth of r²SCAN's 1s level, for the metals too. A shift with the hole comes from the cost in total energy of taking an electron from one atom's O 1s, In 3d, Ga 2p or Zn 2p shell and out of the cell, while the valence electrons relax, without spin, and the atoms and the other core electrons are held. That cost less the 1s level's depth is set against its mean over eight O, or two atoms of that metal, drawn at random from the perfect cell, and the difference is added to the initial-state shift. A defect's cell is aligned with the perfect one on the levels of the half of the atoms that lie furthest from the defect. The atoms described are any hydroxyl's O, the nearest metal to any H on metal and, where electrons are trapped, the nearby metal or pair of metals whose spheres gain most s electrons in r²SCAN. Beside an H, those must also match the metals that hold the electrons in our DFT code. If that leaves no O or no metal, the most changed one is added, which is that within 4 Å whose 1s level the defect moves most, up or down. In, Ga and Zn count as bonded to O within 2.65, 2.35 and 2.5 Å, and to H within 2.45, 2.2 and 2.25, and H to O within 1.3. An initial-state shift can have the wrong sign beside a defect: in our first 450 or so defects, r²SCAN's hole added 0.4 to 1.0 eV at a hydroxyl, and took 0.3 to 1.0 eV from a metal with trapped electrons, 0.2 ± 0.1 from a hydride's metal and 0.1 ± 0.2 from an O beside a vacancy. Beside a charged defect that was alone, with no free carriers, the shifts would be roughly 0.2 eV higher for each positive charge and lower for each negative one, which can be 100% of them, and that isn't added. The few drawn atoms leave the zero of the shifts with a hole unsure by about 0.04 eV, or 8% of a shift of 0.5 eV. In five defects' cells, a cutoff of 600 eV or four k-points moved r²SCAN's shifts by at most 0.01 eV, or 2% of their mean size. Between gases, such shifts were within about 5% of those of PySCF with all electrons, though each metal had only two or three gases. No larger cell was tried, and no second code has repeated a film. Against hydroxyls' measured O 1s shifts in eight crystalline hydroxides and oxyhydroxides, r²SCAN's were 14% (0.16 eV) off on average, mostly too small, which passes our bar of 25%. LAK's and HSE06's were 12% off. In amorphous InGaZnO₄, ZnGa₂O₄ and ZnAl₂O₄, seven separations of O 1s from a metal's line, less the same in that metal's own oxide, were 92% (0.23 eV) off in r²SCAN, which misses that bar, though the sources themselves scatter by 0.1 to 0.3 eV. The shifts of metal–metal bonds in GaSe and InSe had the right sign and were 33% too small, but are too few for a test. No shift at a vacancy or a hydride was checked. Sites with no such form, which can be most of them, give no value. Two sites that lead to one form count once, and a quantity is over those that have it in all its methods. The methods share their atoms, so they can agree on a difference that is only the sample's scatter."], "members": [{"member": "In:Ga:Zn = 3:1:0, cooled at 10 K/ps", "note": "Over 28 values, with a standard error of about 0.13. In 12, the form is shallow in r²SCAN, and may ionise in a larger cell. In 2, the form leaves a lasting rearrangement of the film. In 2, the form relaxes to another structure in HSE06.", "r²SCAN": -0.11}, {"member": "In:Ga:Zn = 3:1:1, cooled at 10 K/ps", "note": "Over 31 values, with a standard error of about 0.19. In 9, the form is shallow in r²SCAN, and may ionise in a larger cell. In 1, the form lies over another that a wider search found at its site. In 5, the form leaves a lasting rearrangement of the film. In 1, the form relaxes to another structure in HSE06.", "r²SCAN": -0.03}, {"member": "In:Ga:Zn = 3:1:2, cooled at 10 K/ps", "note": "Over 24 values, with a standard error of about 0.16. In 8, the form is shallow in r²SCAN, and may ionise in a larger cell. In 6, the form leaves a lasting rearrangement of the film.", "r²SCAN": -0.33}]}, {"quantity": "the mean over a film of the Zn 2p shift of the most changed metal within 4 Å at charge +2, with the hole, in eV", "methods_and_checks": ["Plane-wave PAW DFT in VASP 6.6.1, with the potentials In_d, Ga_d_GW, Zn, O and H, at 450 eV, in a periodic amorphous cell of about 72 metal atoms, made self-consistent at the one k-point (¼, ¼, ¼). Each run begins with a rough one in PBEsol, which in a charged cell gives a BRMIX warning, as it starts from neutral atoms. Every run is a single point at a structure that r²SCAN relaxed in our DFT code, in a cell that a learned potential had quenched. A defect's structure is a minimum from a search about one site. It needn't be the lowest there, nor its charge the stable one. The cell has one defect for about 100 O, and a uniform background cancels any charge. Its O are matched to the perfect film's by the least movement, which also names any vacant site, and a distance from the defect is from the nearest of that site and its H. r²SCAN and LAK are meta-GGAs, and HSE06 is a screened hybrid. A shift is a core electron's binding energy, as XPS sees it, less its element's mean in the perfect cell. An initial-state shift has no hole, and is that of the depth of r²SCAN's 1s level, for the metals too. A shift with the hole comes from the cost in total energy of taking an electron from one atom's O 1s, In 3d, Ga 2p or Zn 2p shell and out of the cell, while the valence electrons relax, without spin, and the atoms and the other core electrons are held. That cost less the 1s level's depth is set against its mean over eight O, or two atoms of that metal, drawn at random from the perfect cell, and the difference is added to the initial-state shift. A defect's cell is aligned with the perfect one on the levels of the half of the atoms that lie furthest from the defect. The atoms described are any hydroxyl's O, the nearest metal to any H on metal and, where electrons are trapped, the nearby metal or pair of metals whose spheres gain most s electrons in r²SCAN. Beside an H, those must also match the metals that hold the electrons in our DFT code. If that leaves no O or no metal, the most changed one is added, which is that within 4 Å whose 1s level the defect moves most, up or down. In, Ga and Zn count as bonded to O within 2.65, 2.35 and 2.5 Å, and to H within 2.45, 2.2 and 2.25, and H to O within 1.3. An initial-state shift can have the wrong sign beside a defect: in our first 450 or so defects, r²SCAN's hole added 0.4 to 1.0 eV at a hydroxyl, and took 0.3 to 1.0 eV from a metal with trapped electrons, 0.2 ± 0.1 from a hydride's metal and 0.1 ± 0.2 from an O beside a vacancy. Beside a charged defect that was alone, with no free carriers, the shifts would be roughly 0.2 eV higher for each positive charge and lower for each negative one, which can be 100% of them, and that isn't added. The few drawn atoms leave the zero of the shifts with a hole unsure by about 0.04 eV, or 8% of a shift of 0.5 eV. In five defects' cells, a cutoff of 600 eV or four k-points moved r²SCAN's shifts by at most 0.01 eV, or 2% of their mean size. Between gases, such shifts were within about 5% of those of PySCF with all electrons, though each metal had only two or three gases. No larger cell was tried, and no second code has repeated a film. Against hydroxyls' measured O 1s shifts in eight crystalline hydroxides and oxyhydroxides, r²SCAN's were 14% (0.16 eV) off on average, mostly too small, which passes our bar of 25%. LAK's and HSE06's were 12% off. In amorphous InGaZnO₄, ZnGa₂O₄ and ZnAl₂O₄, seven separations of O 1s from a metal's line, less the same in that metal's own oxide, were 92% (0.23 eV) off in r²SCAN, which misses that bar, though the sources themselves scatter by 0.1 to 0.3 eV. The shifts of metal–metal bonds in GaSe and InSe had the right sign and were 33% too small, but are too few for a test. No shift at a vacancy or a hydride was checked. Sites with no such form, which can be most of them, give no value. Two sites that lead to one form count once, and a quantity is over those that have it in all its methods. The methods share their atoms, so they can agree on a difference that is only the sample's scatter."], "members": [{"member": "In:Ga:Zn = 3:1:1, cooled at 10 K/ps", "note": "Over 8 values, with a standard error of about 0.10. In 2, the form leaves a lasting rearrangement of the film.", "r²SCAN": 0.62, "LAK": 0.63, "HSE06": 0.64}, {"member": "In:Ga:Zn = 3:1:2, cooled at 10 K/ps", "note": "Over 12 values, with a standard error of about 0.08. In 2, the form lies over another that a wider search found at its site. In 5, the form leaves a lasting rearrangement of the film.", "r²SCAN": 0.5, "LAK": 0.52, "HSE06": 0.53}], "agreement": {"margin": 0.14, "all methods": {"on_each_member's_sign": {"agree": 2, "disagree": 0}, "on_each_pair's_order": {"agree": 0, "disagree": 0, "too_close_to_tell": 1}}, "LAK against r²SCAN": {"on_each_member's_sign": {"agree": 2, "disagree": 0}, "on_each_pair's_order": {"agree": 0, "disagree": 0, "too_close_to_tell": 1}, "mean_difference": 0.015, "mean_absolute_difference_as_percent_of_the_mean_size": 2.7, "mean_absolute_difference_in_changes_between_members_as_percent_of_their_mean_size": null}, "HSE06 against r²SCAN": {"on_each_member's_sign": {"agree": 2, "disagree": 0}, "on_each_pair's_order": {"agree": 0, "disagree": 0, "too_close_to_tell": 1}, "mean_difference": 0.025, "mean_absolute_difference_as_percent_of_the_mean_size": 4.5, "mean_absolute_difference_in_changes_between_members_as_percent_of_their_mean_size": null}}}]}